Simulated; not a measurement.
{"formula": "Pt7SnGe2", "space_group": "I4/mmm", "property": "Bader charges", "method": {"name": "r²SCAN, with Bader's analysis of the density", "program": "our DFT code", "known_error": "In our tests on over 100 crystals, our DFT code's and VASP's mean charges of an element differed by 0.01 e in the median, and by about 0.3 e at most, in perchlorates, where our DFT code's match a calculation with all the electrons."}, "notes": ["Sites are numbered by element in the order of the structure's list, and are given only where an element's atoms differ by 0.05 e or more.", "A Bader charge is not an oxidation state: in a salt it's usually smaller, and in an alloy it also counts how the atoms share the space.", "Our own script averages the atoms' charges, and gives any maximum of the density on a bond between two like atoms of a non-metal or metalloid to those atoms.", "Electrons between the atoms, as in an electride, count as an atom's unless the density has a maximum there.", "The values leave out spin–orbit coupling."], "structure": {"cell": {"a": 4.023, "c": 20.309}, "sites": [["Pt", "2a", 0, 0, 0], ["Pt", "4d", 0, 0.5, 0.25], ["Pt", "8g", 0, 0.5, 0.1006], ["Sn", "2b", 0, 0, 0.5], ["Ge", "4e", 0, 0, 0.1743]], "relaxed_in": "r²SCAN", "starting_structure": "a calculated one from the Alexandria database"}, "values": {"mean_charges_e": {"Pt": -0.42, "Sn": 1.25, "Ge": 0.86}, "charges_of_unlike_sites_e": {"Pt1": -0.47, "Pt2": -0.4, "Pt3": -0.42}, "mean_basin_volumes_Å3": {"Pt": 18.4, "Sn": 13.7, "Ge": 10.8}}, "ground_state": {"method": "r²SCAN", "program": "our DFT code", "energy_above_hull_meV_per_atom": 18, "magnetic_order": "none"}, "run_times": {"this_property": ["Our DFT code, r²SCAN single point with Bader charges (10 atoms, 576 k-points): 28 s on 4 vCPUs (AMD EPYC)."]}}